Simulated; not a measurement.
{"formula": "Ag3NbTe2Se2", "space_group": "Cmm2", "property": "refractive index and optical absorption", "method": {"name": "r²SCAN+rVV10 by independent particles, moved to HSE06's gap, without excitons, local fields, phonons or spin–orbit coupling", "program": "dft", "known_error": "In our tests on 54 crystals with direct gaps over 1.2 eV, it missed the refractive index measured below the gap by 3% on average, while Abbe numbers were about a quarter too high, and absorption near the edge was often only half the measured."}, "notes": ["If p, d or f levels of Te form a band edge, spin–orbit coupling mixes them, which can brighten a weak or forbidden transition, though not one that parity forbids, and can shrink the spread between polarisations.", "The onsets share the error of HSE06's gap. In our tests on nine compounds of Cu with an early transition metal, HSE06 was usually too wide, by 0.3 eV on average, and in two such oxides of Ag it was within 0.25.", "Coordinates of k are in the reciprocal axes of the conventional cell.", "The remaining notes are on the crystal's structure and ground state.", "r²SCAN+rVV10 puts Cu's and Ag's filled d levels too high, so such a compound's gap is typically 0.6 to 1.1 eV too narrow, and can close."], "structure": {"cell": {"a": 8.57, "b": 9.068, "c": 6.213}, "sites": [["Ag", "2a", 0, 0, 0], ["Ag", "4c", 0.25, 0.25, 0.4936], ["Nb", "2a", 0, 0, 0.499], ["Te", "4d", 0.2607, 0, 0.2481], ["Se", "4e", 0, 0.2218, 0.7291]], "relaxed_in": "r²SCAN+rVV10", "starting_structure": "a calculated one, made by putting other elements into a structure from the Materials Project or the Crystallography Open Database and relaxing it with the learned potential PET-OMat"}, "values": {"refractive_index_at_long_wavelengths": 2.69, "electronic_permittivity": 7.25, "refractive_index_at_589_nm": 3.16, "refractive_index_at_589_nm_by_polarisation": {"along a": 3.31, "along b": 3.07, "along c": 3.1}, "birefringence_at_long_wavelengths": 0.081, "birefringence_at_589_nm": 0.242, "abbe_number": null, "onset_of_direct_absorption_at_1_per_μm_eV": 2.24, "onset_above_band_gap_eV": 0.55, "onset_of_direct_absorption_at_10_per_μm_eV": 2.54, "direct_absorption_at_589_nm_per_μm": 0, "efficiency_of_an_ideal_solar_cell_0.5_μm_thick_by_direct_absorption_percent": 12.5}, "ground_state": {"method": "r²SCAN+rVV10", "program": "dft", "energy_above_hull_meV_per_atom": 75, "magnetic_order": "none"}, "notes_on_the_results": {"notes": ["Every transition is moved up by 0.52 eV, which makes the least direct gap 2.20 eV, as in HSE06. The band gap in HSE06 is 1.69 eV, and without phonons nothing is absorbed between the two.", "The transition across r²SCAN+rVV10's least direct gap, at a point near k = (0, 1, 0.2), is forbidden or nearly so: its Kane energy 2|p|²/m is under 0.01 eV. The first transition at that point whose mean Kane energy is 1 eV or more lies 1.94 eV higher.", "Some polarisation reaches 1 per μm at 2.22 eV, and at 2.39 eV all of them do, a spread of 0.17 eV. By axis, it is first reached at 2.22 eV along a, 2.35 eV along b and 2.39 eV along c.", "Up to 9 eV, the mean ε₂, smoothed, has peaks of 9.2 at 3.4 eV, 10 at 4.3 eV and 6.4 at 7.4 eV.", "The mean index rises by 0.7396 from 656 to 486 nm, for an Abbe number of 2.9, which doesn't count, since the crystal absorbs at or near those wavelengths.", "Sunlight (AM1.5G) offers 22.9 mA/cm² above the band gap of 1.69 eV, of which a film 500 nm thick on a mirror, with no reflection at its front, absorbs 9.9 by direct transitions. With only the radiative loss of a perfect absorber with that gap, a film's efficiency would be 12.5%. With so indirect a gap a real film also absorbs with a phonon's help, as silicon does, and could be far more efficient.", "Spin–orbit coupling, which is left out, narrows the band gap by 0.08 eV, but hardly changes the least direct one."]}, "run_times": {"this_property": ["HSE06 single point with band energies (8 atoms, 105 k-points, bands at 8 k-points): 51 s on 16 vCPUs (AMD EPYC).", "r²SCAN+rVV10 single point with independent-particle optics, 2 runs (8 atoms, 105 k-points): 39 s (1 k-point for the optics, 21 empty bands) and 5.0 min (48 empty bands) on 4 vCPUs (AMD EPYC).", "Together these used 36 vCPU-minutes."]}}